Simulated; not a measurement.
{"material": "amorphous Si₀.₉B₀.₁O₁.₉₅ on 3C-SiC", "family": "amorphous insulators on silicon, germanium and other cubic channels", "design": {"channel": "3C-SiC", "host": "Si", "guest": "B", "share": 0.1, "nitrogen": 0}, "what": "one periodic stack of amorphous Si₀.₉B₀.₁O₁.₉₅ and 3C-SiC(001), with two interfaces", "formula": "B4C60O88Si101", "method": "A stack is periodic, with two abrupt interfaces on 3C-SiC(001), and has no native oxide, interlayer, hydrogen or fixed charge. Both of the channel's faces end in Si. The insulator has just enough extra anions to take the electrons of the faces' cut bonds. The insulator was melted and quenched between the faces by the learned potential PET-MAD, with every mass set to 25 u, under restraints that keep the channel whole, its back bonds free of anions, the anions apart and the film unpolarised. Then r²SCAN relaxed it for up to about eight steps at one k-point, with the channel's inner planes held, and lined up the two sides by the potentials at their atoms. The insulator's edges are medians over 6 cells of the glass alone, which PET-MAD quenched and r²SCAN relaxed. They are from PBE0 with 1/ε∞ of exact exchange, in one snapshot of PET-MAD's zero-point and 300 K vibrations. The channel's edges are HSE06's at r²SCAN's lattice, with the valence edge raised as spin–orbit coupling raises r²SCAN's. The code is our DFT code, but for the channel's lattice and spin–orbit shift and the glass's ε∞, which are VASP's.", "check_against_measurements": {"summary": "This method failed its check, against internal photoemission from one group on 12 channels and photoemission from seven groups on silicon. Between channels, a change in the insulator's conduction edge over the channel's valence edge was 0.68 eV off (root mean square), where 0.5 was allowed and predicting no change gives 0.70. A change of insulator was 0.69 eV off for electrons, against 0.64, and 0.87 for holes, against 0.92. Without silica, both were about twice as far off as predicting no change. Against internal photoemission, the conduction edges of insulators other than silica lay 0.5 eV too low on silicon, on average, and 0.5 eV too high on germanium. Barriers for holes were 0.7 eV too high on average, and Al₂O₃'s and HfO₂'s on silicon 0.9 to 2.3 eV too high. Nine of the alloy channels weren't compared, SiGe among them. The channel's gap, which the barrier for electrons subtracts, is unchecked, as are the density, the permittivity and the bonds.", "properties": {}}, "caveats": ["The potential feels no long-range field, and it sets where the ions near the interface end up, and so the interface's dipole. Melting eight pairs again in r²SCAN moved their mean barriers by up to 0.7 eV, and the standard errors leave that out.", "A stack has a gap if r²SCAN gives it over 0.3 eV at its one k-point. The others are averaged in, and the mean is unsound if they are the majority.", "By our own rule, a cell is partly crystallised if its cations' strongest Bragg peak is over half a perfect crystal's. Glassy ones have 0.15 to 0.4 of it, and some lie between.", "The hybrid's gaps of these glasses can miss those of real films by about 2 eV either way. Silica's is 9.9 eV against a measured 8.9 (Afanas'ev and Stesmans, 2000)."], "against_photoemission": "This very pair wasn't compared. In the check's SiO₂ on 3C-SiC, the insulator's conduction edge over the channel's valence edge is within 0.1 eV of one group's measured value, and the barrier for holes is 1.09 eV above what follows from that group's gap of the insulator. This design may miss by another amount.", "this_stack": {"electron_barrier_ev": 3.722, "hole_barrier_ev": 4.077, "r2scan_gap_at_one_k_point_ev": 2.712}, "mean_of_all_stacks": {"electron_barrier_ev": 3.853, "hole_barrier_ev": 3.946, "percent_with_a_gap": 100.0}, "partly_crystallised": false, "strongest_bragg_peak_of_the_cations": 0.28, "mean_atom_of_the_channel_faces": {"bonds_to_insulator_anions": 2.0, "bonds_to_insulator_cations": 0.0, "bonds_along_the_face": 0.0, "share_with_under_four_bonds": 0.0}, "largest_force_left_ev_angstrom": 0.13, "quench_ps": 13.8, "structure_from_learned_potential": {"lattice_angstrom": [[8.708, 4.354, 0.0], [-4.354, 8.708, 0.0], [0.0, 0.0, 34.274]], "sites_fractional": [["Si", 0.995, 0.9966, 0.3768], ["Si", 0.2632, 0.1028, 0.3791], ["Si", 0.184, 0.3968, 0.3763], ["Si", 0.4601, 0.5036, 0.3838], ["Si", 0.3726, 0.8033, 0.3823], ["Si", 0.7255, 0.8809, 0.388], ["Si", 0.6229, 0.2081, 0.3905], ["Si", 0.9085, 0.2991, 0.3778], ["Si", 0.8308, 0.5947, 0.3803], ["Si", 0.1, 0.7004, 0.3759], ["C", 0.2387, 0.2495, 0.3457], ["C", 0.3411, 0.9554, 0.3505], ["C", 0.4428, 0.6566, 0.3506], ["C", 0.5469, 0.3518, 0.3557], ["C", 0.6458, 0.0429, 0.3573], ["C", 0.7539, 0.7421, 0.3508], ["C", 0.855, 0.4478, 0.3475], ["C", 0.9487, 0.1481, 0.347], ["C", 0.0473, 0.8495, 0.3461], ["C", 0.146, 0.5498, 0.3459], ["Si", 0.0948, 0.1985, 0.3149], ["Si", 0.1981, 0.9008, 0.3162], ["Si", 0.2987, 0.6009, 0.3165], ["Si", 0.3989, 0.298, 0.3187], ["Si", 0.4988, 0.0004, 0.3206], ["Si", 0.5987, 0.6995, 0.319], ["Si", 0.6969, 0.401, 0.3191], ["Si", 0.7944, 0.0974, 0.3187], ["Si", 0.8973, 0.7982, 0.3164], ["Si", 0.9991, 0.4996, 0.3152], ["C", 0.15, 0.05, 0.2858], ["C", 0.45, 0.15, 0.2858], ["C", 0.35, 0.45, 0.2858], ["C", 0.65, 0.55, 0.2858], ["C", 0.55, 0.85, 0.2858], ["C", 0.85, 0.95, 0.2858], ["C", 0.75, 0.25, 0.2858], ["C", 0.05, 0.35, 0.2858], ["C", 0.95, 0.65, 0.2858], ["C", 0.25, 0.75, 0.2858], ["Si", 0.0, 0.0, 0.2541], ["Si", 0.3, 0.1, 0.2541], ["Si", 0.2, 0.4, 0.2541], ["Si", 0.5, 0.5, 0.2541], ["Si", 0.4, 0.8, 0.2541], ["Si", 0.7, 0.9, 0.2541], ["Si", 0.6, 0.2, 0.2541], ["Si", 0.9, 0.3, 0.2541], ["Si", 0.8, 0.6, 0.2541], ["Si", 0.1, 0.7, 0.2541], ["C", 0.25, 0.25, 0.2223], ["C", 0.35, 0.95, 0.2223], ["C", 0.45, 0.65, 0.2223], ["C", 0.55, 0.35, 0.2223], ["C", 0.65, 0.05, 0.2223], ["C", 0.75, 0.75, 0.2223], ["C", 0.85, 0.45, 0.2223], ["C", 0.95, 0.15, 0.2223], ["C", 0.05, 0.85, 0.2223], ["C", 0.15, 0.55, 0.2223], ["Si", 0.1, 0.2, 0.1906], ["Si", 0.2, 0.9, 0.1906], ["Si", 0.3, 0.6, 0.1906], ["Si", 0.4, 0.3, 0.1906], ["Si", 0.5, 1.0, 0.1906], ["Si", 0.6, 0.7, 0.1906], ["Si", 0.7, 0.4, 0.1906], ["Si", 0.8, 0.1, 0.1906], ["Si", 0.9, 0.8, 0.1906], ["Si", 1.0, 0.5, 0.1906], ["C", 0.15, 0.05, 0.1588], ["C", 0.45, 0.15, 0.1588], ["C", 0.35, 0.45, 0.1588], ["C", 0.65, 0.55, 0.1588], ["C", 0.55, 0.85, 0.1588], ["C", 0.85, 0.95, 0.1588], ["C", 0.75, 0.25, 0.1588], ["C", 0.05, 0.35, 0.1588], ["C", 0.95, 0.65, 0.1588], ["C", 0.25, 0.75, 0.1588], ["Si", 0.0, 0.0, 0.127], ["Si", 0.3, 0.1, 0.127], ["Si", 0.2, 0.4, 0.127], ["Si", 0.5, 0.5, 0.127], ["Si", 0.4, 0.8, 0.127], ["Si", 0.7, 0.9, 0.127], ["Si", 0.6, 0.2, 0.127], ["Si", 0.9, 0.3, 0.127], ["Si", 0.8, 0.6, 0.127], ["Si", 0.1, 0.7, 0.127], ["C", 0.25, 0.25, 0.0953], ["C", 0.35, 0.95, 0.0953], ["C", 0.45, 0.65, 0.0953], ["C", 0.55, 0.35, 0.0953], ["C", 0.65, 0.05, 0.0953], ["C", 0.75, 0.75, 0.0953], ["C", 0.85, 0.45, 0.0953], ["C", 0.95, 0.15, 0.0953], ["C", 0.05, 0.85, 0.0953], ["C", 0.15, 0.55, 0.0953], ["Si", 0.0988, 0.2013, 0.0649], ["Si", 0.2046, 0.9009, 0.063], ["Si", 0.3017, 0.6036, 0.0634], ["Si", 0.3986, 0.3015, 0.064], ["Si", 0.4949, 0.0009, 0.063], ["Si", 0.6007, 0.7012, 0.0632], ["Si", 0.7045, 0.4022, 0.0626], ["Si", 0.8004, 0.1003, 0.0649], ["Si", 0.899, 0.7991, 0.0642], ["Si", 0.9951, 0.5006, 0.0628], ["C", 0.1496, 0.0527, 0.0337], ["C", 0.4432, 0.1523, 0.0304], ["C", 0.3502, 0.4526, 0.0329], ["C", 0.6566, 0.5529, 0.0295], ["C", 0.5473, 0.852, 0.0315], ["C", 0.8502, 0.9507, 0.0342], ["C", 0.753, 0.2482, 0.0319], ["C", 0.0465, 0.3492, 0.0318], ["C", 0.9464, 0.6519, 0.0301], ["C", 0.2578, 0.754, 0.0288], ["Si", 0.0049, 0.9847, 0.0038], ["Si", 0.2791, 0.1307, 0.0006], ["Si", 0.195, 0.4143, 0.0026], ["Si", 0.5035, 0.4915, 0.0018], ["Si", 0.4196, 0.7811, 0.995], ["Si", 0.6966, 0.9186, 0.0034], ["Si", 0.5993, 0.2035, 0.0019], ["Si", 0.911, 0.2648, 0.0003], ["Si", 0.7927, 0.6358, 0.9951], ["Si", 0.1013, 0.7012, 0.0012], ["O", 0.2545, 0.3947, 0.6808], ["O", 0.768, 0.2607, 0.6172], ["Si", 0.3577, 0.9577, 0.6773], ["Si", 0.8749, 0.5909, 0.5953], ["O", 0.9604, 0.1196, 0.9796], ["O", 0.7525, 0.7697, 0.5289], ["O", 0.1729, 0.364, 0.7523], ["O", 0.5875, 0.1795, 0.8635], ["O", 0.6886, 0.7858, 0.4273], ["Si", 0.1369, 0.7576, 0.7189], ["O", 0.0985, 0.3662, 0.5068], ["O", 0.1911, 0.5284, 0.6169], ["O", 0.6549, 0.2366, 0.7528], ["O", 0.0176, 0.9508, 0.6447], ["O", 0.3859, 0.6196, 0.6612], ["Si", 0.3068, 0.3717, 0.7249], ["O", 0.8222, 0.5808, 0.9508], ["O", 0.5689, 0.9103, 0.4934], ["O", 0.8693, 0.5053, 0.5039], ["O", 0.4435, 0.516, 0.5925], ["Si", 0.4266, 0.1791, 0.8777], ["O", 0.3042, 0.0908, 0.8568], ["Si", 0.5452, 0.9022, 0.7494], ["O", 0.2055, 0.025, 0.5927], ["O", 0.6511, 0.0607, 0.9797], ["O", 0.8667, 0.9525, 0.4041], ["O", 0.5524, 0.3476, 0.9792], ["O", 0.2271, 0.8789, 0.5398], ["O", 0.7116, 0.8756, 0.7468], ["O", 0.8998, 0.7539, 0.6025], ["O", 0.9074, 0.2767, 0.5525], ["O", 0.4862, 0.9591, 0.7078], ["O", 0.4723, 0.7605, 0.7643], ["Si", 0.4474, 0.4135, 0.8286], ["O", 0.3513, 0.2884, 0.4873], ["O", 0.1228, 0.6317, 0.6875], ["O", 0.4544, 0.8679, 0.4194], ["Si", 0.3191, 0.7472, 0.5287], ["Si", 0.8018, 0.2387, 0.7309], ["O", 0.8402, 0.2663, 0.8491], ["Si", 0.605, 0.8453, 0.5359], ["O", 0.7784, 0.2525, 0.4037], ["Si", 0.883, 0.9105, 0.6187], ["O", 0.0474, 0.3491, 0.4012], ["O", 0.3991, 0.2328, 0.727], ["O", 0.7058, 0.3875, 0.905], ["B", 0.0239, 0.0323, 0.8058], ["O", 0.231, 0.746, 0.4018], ["B", 0.3895, 0.9962, 0.9434], ["O", 0.9871, 0.8304, 0.7268], ["O", 0.5605, 0.1948, 0.4357], ["O", 0.3405, 0.7619, 0.4816], ["B", 0.1645, 0.1039, 0.8573], ["O", 0.3924, 0.5086, 0.7385], ["O", 0.7907, 0.3209, 0.6904], ["Si", 0.4325, 0.8889, 0.4663], ["B", 0.2073, 0.0089, 0.5536], ["Si", 0.8434, 0.4423, 0.9262], ["O", 0.0361, 0.2069, 0.6216], ["Si", 0.4052, 0.1826, 0.4543], ["O", 0.7386, 0.5541, 0.5677], ["Si", 0.2344, 0.5463, 0.662], ["O", 0.2407, 0.2772, 0.9786], ["O", 0.8824, 0.3406, 0.9606], ["O", 0.0497, 0.8449, 0.979], ["O", 0.1903, 0.1177, 0.5287], ["O", 0.9219, 0.9528, 0.791], ["Si", 0.8974, 0.1955, 0.5937], ["Si", 0.0504, 0.3083, 0.7786], ["Si", 0.7493, 0.6033, 0.522], ["O", 0.2098, 0.6983, 0.7592], ["O", 0.2519, 0.0828, 0.6643], ["Si", 0.6481, 0.6293, 0.4414], ["O", 0.273, 0.0279, 0.9638], ["O", 0.635, 0.5958, 0.4873], ["O", 0.5046, 0.0336, 0.7771], ["O", 0.0521, 0.3922, 0.8197], ["O", 0.9967, 0.524, 0.5683], ["Si", 0.3626, 0.634, 0.769], ["O", 0.505, 0.5769, 0.4242], ["O", 0.3264, 0.1921, 0.4135], ["O", 0.8615, 0.0833, 0.7245], ["O", 0.7413, 0.7859, 0.9785], ["O", 0.3863, 0.344, 0.8697], ["O", 0.4578, 0.6279, 0.977], ["O", 0.0847, 0.0025, 0.8407], ["O", 0.1467, 0.5551, 0.9786], ["Si", 0.5927, 0.8772, 0.6206], ["O", 0.2757, 0.3451, 0.5618], ["Si", 0.2305, 0.2766, 0.5208], ["O", 0.1002, 0.2143, 0.8747], ["Si", 0.6876, 0.314, 0.8625], ["O", 0.4448, 0.9248, 0.6374], ["O", 0.966, 0.4445, 0.8938], ["Si", 0.4995, 0.1943, 0.7637], ["O", 0.3612, 0.0354, 0.4713], ["O", 0.3139, 0.4491, 0.4012], ["O", 0.9688, 0.6554, 0.4016], ["O", 0.8804, 0.0312, 0.585], ["O", 0.0741, 0.1455, 0.7861], ["Si", 0.9919, 0.33, 0.8599], ["Si", 0.9689, 0.4159, 0.5327], ["O", 0.6031, 0.4536, 0.6507], ["Si", 0.7543, 0.3851, 0.6487], ["O", 0.6001, 0.7111, 0.6237], ["Si", 0.2862, 0.4996, 0.5787], ["O", 0.3797, 0.5558, 0.812], ["O", 0.7362, 0.9247, 0.6419], ["O", 0.7548, 0.532, 0.4183], ["O", 0.4737, 0.7476, 0.5462], ["O", 0.6106, 0.9353, 0.5757], ["O", 0.2487, 0.8564, 0.6982], ["O", 0.2511, 0.6066, 0.5434], ["O", 0.613, 0.4303, 0.8354], ["O", 0.4433, 0.0914, 0.9186], ["Si", 0.1288, 0.0712, 0.6322], ["O", 0.904, 0.3278, 0.7579], ["Si", 0.87, 0.9332, 0.746], ["Si", 0.5106, 0.5752, 0.6321], ["O", 0.1289, 0.0397, 0.4017], ["O", 0.8591, 0.5083, 0.6359], ["O", 0.4317, 0.2881, 0.7976], ["O", 0.4425, 0.871, 0.954]]}, "structure_after_r2scan": {"lattice_angstrom": [[8.708, 4.354, 0.0], [-4.354, 8.708, 0.0], [0.0, 0.0, 34.274]], "sites_fractional": [["Si", 0.9978, 0.9969, 0.3768], ["Si", 0.2671, 0.1024, 0.3793], ["Si", 0.1878, 0.3974, 0.3766], ["Si", 0.4658, 0.5022, 0.3845], ["Si", 0.3769, 0.8034, 0.3821], ["Si", 0.7285, 0.8788, 0.3881], ["Si", 0.629, 0.2053, 0.3891], ["Si", 0.9126, 0.2993, 0.3773], ["Si", 0.8352, 0.5938, 0.3798], ["Si", 0.1039, 0.7011, 0.376], ["C", 0.2416, 0.2493, 0.3462], ["C", 0.3436, 0.9551, 0.3505], ["C", 0.446, 0.6554, 0.3511], ["C", 0.5501, 0.3511, 0.3557], ["C", 0.6491, 0.0415, 0.3568], ["C", 0.7557, 0.741, 0.3509], ["C", 0.858, 0.4474, 0.3471], ["C", 0.9514, 0.1478, 0.3468], ["C", 0.0495, 0.8495, 0.3462], ["C", 0.1488, 0.5501, 0.3461], ["Si", 0.0973, 0.199, 0.3152], ["Si", 0.1995, 0.9013, 0.3164], ["Si", 0.3008, 0.601, 0.3168], ["Si", 0.4008, 0.2983, 0.3189], ["Si", 0.5005, 0.0003, 0.3205], ["Si", 0.6002, 0.6992, 0.3191], ["Si", 0.6988, 0.4009, 0.3191], ["Si", 0.7964, 0.0973, 0.3188], ["Si", 0.899, 0.7984, 0.3166], ["Si", 0.0016, 0.5001, 0.3153], ["C", 0.15, 0.05, 0.2858], ["C", 0.45, 0.15, 0.2858], ["C", 0.35, 0.45, 0.2858], ["C", 0.65, 0.55, 0.2858], ["C", 0.55, 0.85, 0.2858], ["C", 0.85, 0.95, 0.2858], ["C", 0.75, 0.25, 0.2858], ["C", 0.05, 0.35, 0.2858], ["C", 0.95, 0.65, 0.2858], ["C", 0.25, 0.75, 0.2858], ["Si", 0.0, 0.0, 0.2541], ["Si", 0.3, 0.1, 0.2541], ["Si", 0.2, 0.4, 0.2541], ["Si", 0.5, 0.5, 0.2541], ["Si", 0.4, 0.8, 0.2541], ["Si", 0.7, 0.9, 0.2541], ["Si", 0.6, 0.2, 0.2541], ["Si", 0.9, 0.3, 0.2541], ["Si", 0.8, 0.6, 0.2541], ["Si", 0.1, 0.7, 0.2541], ["C", 0.25, 0.25, 0.2223], ["C", 0.35, 0.95, 0.2223], ["C", 0.45, 0.65, 0.2223], ["C", 0.55, 0.35, 0.2223], ["C", 0.65, 0.05, 0.2223], ["C", 0.75, 0.75, 0.2223], ["C", 0.85, 0.45, 0.2223], ["C", 0.95, 0.15, 0.2223], ["C", 0.05, 0.85, 0.2223], ["C", 0.15, 0.55, 0.2223], ["Si", 0.1, 0.2, 0.1906], ["Si", 0.2, 0.9, 0.1906], ["Si", 0.3, 0.6, 0.1906], ["Si", 0.4, 0.3, 0.1906], ["Si", 0.5, 1.0, 0.1906], ["Si", 0.6, 0.7, 0.1906], ["Si", 0.7, 0.4, 0.1906], ["Si", 0.8, 0.1, 0.1906], ["Si", 0.9, 0.8, 0.1906], ["Si", 1.0, 0.5, 0.1906], ["C", 0.15, 0.05, 0.1588], ["C", 0.45, 0.15, 0.1588], ["C", 0.35, 0.45, 0.1588], ["C", 0.65, 0.55, 0.1588], ["C", 0.55, 0.85, 0.1588], ["C", 0.85, 0.95, 0.1588], ["C", 0.75, 0.25, 0.1588], ["C", 0.05, 0.35, 0.1588], ["C", 0.95, 0.65, 0.1588], ["C", 0.25, 0.75, 0.1588], ["Si", 0.0, 0.0, 0.127], ["Si", 0.3, 0.1, 0.127], ["Si", 0.2, 0.4, 0.127], ["Si", 0.5, 0.5, 0.127], ["Si", 0.4, 0.8, 0.127], ["Si", 0.7, 0.9, 0.127], ["Si", 0.6, 0.2, 0.127], ["Si", 0.9, 0.3, 0.127], ["Si", 0.8, 0.6, 0.127], ["Si", 0.1, 0.7, 0.127], ["C", 0.25, 0.25, 0.0953], ["C", 0.35, 0.95, 0.0953], ["C", 0.45, 0.65, 0.0953], ["C", 0.55, 0.35, 0.0953], ["C", 0.65, 0.05, 0.0953], ["C", 0.75, 0.75, 0.0953], ["C", 0.85, 0.45, 0.0953], ["C", 0.95, 0.15, 0.0953], ["C", 0.05, 0.85, 0.0953], ["C", 0.15, 0.55, 0.0953], ["Si", 0.0999, 0.2001, 0.0649], ["Si", 0.2048, 0.9007, 0.0628], ["Si", 0.3021, 0.6031, 0.0633], ["Si", 0.3987, 0.3012, 0.0639], ["Si", 0.4954, 0.0005, 0.0629], ["Si", 0.6009, 0.7007, 0.0631], ["Si", 0.7048, 0.4021, 0.0624], ["Si", 0.8011, 0.1004, 0.0644], ["Si", 0.8988, 0.7986, 0.064], ["Si", 0.9958, 0.4999, 0.0629], ["C", 0.1504, 0.052, 0.0332], ["C", 0.4443, 0.1521, 0.0305], ["C", 0.3509, 0.4521, 0.0329], ["C", 0.6567, 0.5526, 0.0295], ["C", 0.5476, 0.8514, 0.0315], ["C", 0.8505, 0.95, 0.0341], ["C", 0.755, 0.2496, 0.0311], ["C", 0.0492, 0.3481, 0.033], ["C", 0.9464, 0.6507, 0.03], ["C", 0.2585, 0.7535, 0.0289], ["Si", 0.0045, 0.9847, 0.0036], ["Si", 0.2809, 0.1303, 0.0004], ["Si", 0.1953, 0.4135, 0.0029], ["Si", 0.5038, 0.491, 0.0018], ["Si", 0.4203, 0.7797, 0.9952], ["Si", 0.6972, 0.9168, 0.0034], ["Si", 0.6001, 0.2031, 0.0019], ["Si", 0.9168, 0.2666, 0.0008], ["Si", 0.7924, 0.6336, 0.9951], ["Si", 0.1017, 0.7007, 0.0014], ["O", 0.2934, 0.3891, 0.6832], ["O", 0.8069, 0.2592, 0.6171], ["Si", 0.3971, 0.9536, 0.6774], ["Si", 0.9098, 0.5917, 0.5946], ["O", 0.9582, 0.1196, 0.9796], ["O", 0.7863, 0.7698, 0.5257], ["O", 0.2225, 0.3565, 0.7563], ["O", 0.6107, 0.1689, 0.864], ["O", 0.6962, 0.7812, 0.428], ["Si", 0.1783, 0.7531, 0.7194], ["O", 0.1333, 0.3659, 0.5072], ["O", 0.2293, 0.5187, 0.6184], ["O", 0.7023, 0.2339, 0.7535], ["O", 0.0544, 0.9492, 0.6453], ["O", 0.4243, 0.6138, 0.6621], ["Si", 0.3511, 0.3673, 0.7269], ["O", 0.8164, 0.5762, 0.9505], ["O", 0.5919, 0.9113, 0.4932], ["O", 0.9016, 0.5033, 0.5038], ["O", 0.4817, 0.5115, 0.5934], ["Si", 0.4496, 0.1753, 0.8785], ["O", 0.3244, 0.0919, 0.8573], ["Si", 0.5874, 0.8981, 0.7492], ["O", 0.2449, 0.0207, 0.5941], ["O", 0.6508, 0.0591, 0.9802], ["O", 0.8692, 0.9518, 0.4038], ["O", 0.5527, 0.3472, 0.9792], ["O", 0.2723, 0.8778, 0.5411], ["O", 0.7532, 0.8711, 0.7455], ["O", 0.9369, 0.7541, 0.6022], ["O", 0.9462, 0.2764, 0.553], ["O", 0.5252, 0.9541, 0.708], ["O", 0.5153, 0.7567, 0.7646], ["Si", 0.4841, 0.4093, 0.8295], ["O", 0.3797, 0.2824, 0.4877], ["O", 0.1626, 0.6262, 0.6886], ["O", 0.4653, 0.8668, 0.4185], ["Si", 0.3571, 0.7422, 0.5296], ["Si", 0.8468, 0.2357, 0.7303], ["O", 0.8677, 0.2572, 0.8498], ["Si", 0.6386, 0.8435, 0.5345], ["O", 0.7826, 0.2524, 0.4029], ["Si", 0.9208, 0.9101, 0.6187], ["O", 0.0508, 0.349, 0.401], ["O", 0.4467, 0.2304, 0.7274], ["O", 0.73, 0.3633, 0.908], ["B", 0.0541, 0.0308, 0.808], ["O", 0.2352, 0.7471, 0.402], ["B", 0.3977, 0.9957, 0.9435], ["O", 0.0295, 0.8271, 0.7275], ["O", 0.5717, 0.1848, 0.4344], ["O", 0.3723, 0.7534, 0.4823], ["B", 0.1852, 0.1067, 0.86], ["O", 0.436, 0.506, 0.739], ["O", 0.8319, 0.3173, 0.6899], ["Si", 0.455, 0.8852, 0.4659], ["B", 0.2461, 0.0065, 0.5549], ["Si", 0.8605, 0.4409, 0.927], ["O", 0.0751, 0.2046, 0.6222], ["Si", 0.4199, 0.1744, 0.4538], ["O", 0.7731, 0.5584, 0.5671], ["Si", 0.2736, 0.539, 0.6634], ["O", 0.2409, 0.277, 0.9788], ["O", 0.9195, 0.3524, 0.9617], ["O", 0.0508, 0.8444, 0.9793], ["O", 0.2219, 0.1158, 0.5307], ["O", 0.9569, 0.9508, 0.7911], ["Si", 0.9372, 0.1944, 0.594], ["Si", 0.092, 0.3043, 0.7802], ["Si", 0.7807, 0.6024, 0.5208], ["O", 0.2525, 0.695, 0.7595], ["O", 0.2905, 0.0792, 0.6653], ["Si", 0.6595, 0.6234, 0.4418], ["O", 0.2803, 0.0313, 0.9627], ["O", 0.6606, 0.5891, 0.4879], ["O", 0.5508, 0.0303, 0.7771], ["O", 0.0795, 0.3901, 0.8208], ["O", 0.032, 0.525, 0.568], ["Si", 0.4052, 0.6307, 0.7696], ["O", 0.5151, 0.569, 0.4256], ["O", 0.3338, 0.1862, 0.4144], ["O", 0.9047, 0.0796, 0.7239], ["O", 0.742, 0.784, 0.9785], ["O", 0.415, 0.3406, 0.8693], ["O", 0.458, 0.6268, 0.9771], ["O", 0.102, 0.0049, 0.8445], ["O", 0.1474, 0.5548, 0.9792], ["Si", 0.6307, 0.8739, 0.6201], ["O", 0.3119, 0.3418, 0.5624], ["Si", 0.2626, 0.2737, 0.5217], ["O", 0.1248, 0.2191, 0.8773], ["Si", 0.7151, 0.3001, 0.8644], ["O", 0.4837, 0.9221, 0.6375], ["O", 0.9788, 0.4494, 0.8931], ["Si", 0.5466, 0.1916, 0.7641], ["O", 0.3782, 0.0282, 0.4719], ["O", 0.3187, 0.4477, 0.4013], ["O", 0.9723, 0.6557, 0.4013], ["O", 0.9197, 0.0305, 0.5851], ["O", 0.1115, 0.142, 0.7888], ["Si", 0.0146, 0.3309, 0.861], ["Si", 0.0032, 0.4163, 0.5326], ["O", 0.6422, 0.4503, 0.6513], ["Si", 0.7938, 0.3833, 0.6485], ["O", 0.6377, 0.708, 0.6243], ["Si", 0.3241, 0.4948, 0.5799], ["O", 0.4194, 0.5525, 0.8124], ["O", 0.7732, 0.9235, 0.6414], ["O", 0.7636, 0.5275, 0.4179], ["O", 0.5133, 0.7397, 0.5459], ["O", 0.6471, 0.9303, 0.575], ["O", 0.2886, 0.8513, 0.6981], ["O", 0.2873, 0.6044, 0.5456], ["O", 0.6479, 0.424, 0.8384], ["O", 0.4588, 0.0905, 0.9196], ["Si", 0.1672, 0.0686, 0.6331], ["O", 0.9531, 0.3249, 0.7558], ["Si", 0.911, 0.9301, 0.7457], ["Si", 0.5491, 0.5715, 0.6328], ["O", 0.1315, 0.0409, 0.4015], ["O", 0.8955, 0.5082, 0.6352], ["O", 0.4772, 0.285, 0.7978], ["O", 0.4444, 0.8684, 0.954]]}, "definitions": "The barrier for holes is the channel's valence edge less the insulator's, and that for electrons is the insulator's conduction edge less the channel's. By our own rule, the glass's valence edge passes over one filled level for every 20 anions, which in oxides usually puts it 0.2 to 0.7 eV under the highest, and with nitrogen can put it further. Its conduction edge passes over up to as many empty levels that are spread over fewer than ten atoms.", "run_times": ["r²SCAN and HSE06 on the channel's crystal in our DFT code (8 atoms): 9 s on 16 vCPUs (AMD EPYC).", "melt, quench and vibrations of the glass with PET-MAD, 6 runs (118 atoms): 2,269 to 2,342 s each on 4 vCPUs (AMD EPYC).", "r²SCAN relaxation of the glass in our DFT code, 6 runs (118 atoms): 123 to 298 s each on 16 vCPUs (AMD EPYC).", "levels of the glass in our DFT code, once with HSE06 and twice with dielectric-dependent PBE0, 6 runs (118 atoms): 240 to 403 s each on 16 vCPUs (AMD EPYC, Intel Xeon).", "melt and quench of the insulator on the channel with PET-MAD, 10 runs (253 atoms): 647 to 1,498 s each on 16 vCPUs (AMD EPYC, Intel Xeon).", "r²SCAN relaxation of the stack in our DFT code, 10 runs (253 atoms): 77 to 260 s each on 16 vCPUs (AMD EPYC, Intel Xeon)."]}